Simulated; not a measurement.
{"reaction": "[Cu(C₅H₇NO₄)(H₂O)₃] + e⁻ ⇌ [Cu(C₅H₇NO₄)(H₂O)]⁻ + 2 H₂O", "what": "Reduction of Cu(II) with 1 × L-glutamate, at a net charge of 0, to Cu(I), with no proton", "ligand": {"name": "L-glutamate", "as_a_neutral_molecule": "C₅H₉NO₄", "SMILES_without_its_movable_protons,_and_with_its_donors_numbered": "[NH2:1][C@@H](CCC([O-:4])=[O:5])C([O-:2])=[O:3]"}, "about": "An equilibrium in water at 25 °C and infinite dilution, of the sort that decides what wet etches, cleans and polishes dissolve and keep in solution. A complex here has one central atom, and is given in its lowest form found, with whatever number of bound waters that has. Ions and ligands are crossed to fill series, so many of these species would really precipitate, polymerise or react further, or form too slowly to be seen, and none of that is considered.", "series": ["Reduction of M(II) with 1 × L-glutamate, at a net charge of 0, to M(I), with no proton", "Reduction of Cu(II) with 1 × L, at a net charge of 0, to Cu(I), with no proton", "Reduction of Cu(II) with n × L-glutamate, at a net charge of +2 − 2n, to Cu(I), with no proton", "Reduction of Cu(II) with 1 × L-glutamate, at a net charge of q, to Cu(I), with no proton"], "method": {"solvent": "There are two models of the water, both inside a continuum. The fuller one gives each solute 12 explicit outer waters, beyond any that are bound to its centre. The other has no outer waters. The continuum has no hydrogen bonds, and hydrates small or highly charged ions too weakly, so without outer waters a reaction that neutralises charge is often too favourable by many powers of ten.", "structures": "The learned potential OrbMol-v2, with a cheap continuum and corrections from DFT, searched the number of bound waters, the donors, the protons' places, the shape and the conformation. The lowest forms were then relaxed in B3LYP-D4 by PySCF, in C-PCM water with SMD's radii, with def2-SVP on H to F, def2-TZVP on heavier atoms (less the main groups' f functions), and diffuse functions on N, chalcogens and halogens. They were ranked by their free energy in ωB97M-V, the main method, less 8 kJ/mol for each bound water, which is our estimate of its gain from outer waters. The lowest was given outer waters, as were any close second and any likely form with one or two more bound waters, which may last only among outer ones. The lowest of those was then taken, by that method and the potential's vibrations, or by DFT's own where those were in doubt. It's used in every method. The model with no outer waters uses the form from which that cluster was begun, which needn't be its own lowest. Except under its clusters, a species is described below as it is with no outer waters.", "outer_waters": "The learned potential searched about 250 arrangements of the outer waters on that form, and B3LYP-D4 relaxed the whole of the likeliest cluster in which the solute keeps its protons and ligands. Its vibrations are from one-sided differences of DFT's forces, less the potential's estimate of their anharmonic error. A solute X has the chemical potential of X(H₂O)₁₂, less that of (H₂O)₁₂ at a twelfth of the liquid's concentration. One minimum so stands for the liquid's many arrangements. Bound waters may come off as it relaxes, which leaves more than 12 outer ones, and those further ones are subtracted at water's own chemical potential. The solute's conformation isn't searched again among the waters, so it may keep an inner hydrogen bond that they would really open. A free ligand, or an ion with only water's ligands, usually has the mean of two or three independent searches. Any CCSD(T) value with outer waters is ωB97M-V's, plus what CCSD(T) changes in the reaction without them, in which each proton is for this counted as H₃O⁺ less H₂O. There is none if a species has another form among the waters.", "free_energies": "All methods share the terms for nuclear motion: a rigid rotor with B3LYP-D4's unscaled harmonic vibrations, from differences of its forces, with Grimme's free-rotor entropy for modes under about 100 cm⁻¹. Small imaginary wavenumbers, which waters' nearly free turns often give, count as real. The terms include the spin's multiplicity and the symmetry number, which for a complex and its clusters is that of its donors on the nearest ideal polyhedron, halved if it's chiral and its ligand isn't. A linear complex has the whole molecule's, if that is larger. Other forms, conformers and orbital degeneracy aren't counted. Solutes are at 1 mol/L, and water is the pure liquid.", "energies": "Final energies are single points by PySCF, in the def2-TZVPD basis with density fitting, in SMD's continuum of water at 25 °C, with SMD18's radii for Br and I and at least 2 Å for each metal. Elements past Kr have def2's scalar-relativistic core potentials, and there is no other relativity, no spin–orbit coupling and no counterpoise correction. The second continuum is C-PCM, with 1.2 times the van der Waals radii (1.32 Å for H, and at least 2.4 Å for metals) and no surface tensions. The values in a vacuum are on the same structures. There most ions with two or more negative charges don't bind their last electrons, which only the basis holds in. Open shells are unrestricted. Several fillings of the centre's open shell were tried where its levels lie close.", "water": "With outer waters, a water molecule's chemical potential is the step from (H₂O)₁₂ to (H₂O)₁₃, by the means of about 16 searches of each. Without them, it's that of one molecule in the continuum, at 55.34 mol/L.", "protons": "With outer waters, the proton's chemical potential is calculated, as the step from (H₂O)₁₂ to H⁺(H₂O)₁₂. Without them it isn't calculated: its hydration free energy is −1112.5 kJ/mol, which Tissandier and colleagues derived from measurements (as given by Kelly, Cramer and Truhlar, J. Phys. Chem. B 111, 408).", "electrons": "The electron is at the standard hydrogen electrode, with H₂ gas at 1 bar calculated in the same method.", "properties": "Charges, spins and Wiberg's bond orders are of ωB97M-V's orbitals in SMD, in intrinsic atomic orbitals that are built on the free atoms' Hartree–Fock orbitals. The frontier levels are that calculation's too, where the lowest empty one is often a diffuse state, and the dipole is about the centre of mass.", "tests": "Of 464 species that were searched again with twice the starts, 13 came out over 14 kJ/mol lower with outer waters, which is 2.5 powers of ten in a constant, and 13 as much higher. The largest fall was 25 kJ/mol. Of 925 searches of outer waters on ions that had several, 1 ended over 25 kJ/mol above their middle one, or the lower of two. Such a stray is left out, but wouldn't be noticed in a complex with a ligand, which nearly always has only one. In 189 reactions with no outer waters, ωB97M-V/def2-QZVPPD was 2.9 kJ/mol from the main method on average (4.2% of their free energies' mean size). In 189 reactions with no outer waters, ωB97M-V by Psi4 was 0.9 kJ/mol from the main method on average (1.3% of their free energies' mean size).", "runs": "The runs below include those on rival forms, whose warnings needn't apply to the forms that are used."}, "results": [{"model": "with 12 outer waters", "equation": "[Cu(C₅H₇NO₄)(H₂O)₃] + e⁻ ⇌ [Cu(C₅H₇NO₄)(H₂O)]⁻ + 2 H₂O", "known_error": "Against 76 potentials that were measured, or follow from measured constants, ωB97M-V's values with 12 outer waters were 0.20 V off on average (34% of their mean size), with a mean error of +0.12. The other methods' average misses were: PBE0-D3(BJ) 0.19, r²SCAN-D4 0.31, CCSD(T) 0.08 (on 12). Between like-charged cases that differ only in the ion or the ligand, the 104 changes were off by 35% of their measured mean size, and 96% of the 83 of 0.2 V or more had the right sign. Within one oxidation state, the 46 changes were off by 14% of their measured mean size, and 100% of the 35 of 0.2 V or more had the right sign. The check of ωB97M-V, whose marks were 0.3 V, 50% and 85%, was passed. For the 5 with this case's charges, the mean error was +0.05, with a standard deviation of 0.33. For the 12 with this ion, the mean error was −0.09, with a standard deviation of 0.09. Too few have this ligand to give an error for those.", "scatter": "Independent searches of one solute's outer waters scatter by about 6 kJ/mol, which here is a standard deviation of about 0.08 in the value.", "standard potential against the hydrogen electrode, in V": {"ωB97M-V": 0.07, "PBE0-D3(BJ)": 0.21, "r²SCAN-D4": -0.06}, "agreement": "The 3 methods differ in sign, and span 0.27. They share the structures and the model of the water, whose errors aren't in that spread."}, {"model": "with no outer waters", "equation": "[Cu(C₅H₇NO₄)(H₂O)₃] + e⁻ ⇌ [Cu(C₅H₇NO₄)(H₂O)]⁻ + 2 H₂O", "known_error": "Against 76 potentials that were measured, or follow from measured constants, ωB97M-V's values with no outer waters were 0.47 V off on average (83% of their mean size), with a mean error of +0.43. The other methods' average misses were: PBE0-D3(BJ) 0.36, r²SCAN-D4 0.27, LC-ωPBE-D3(BJ) 0.44, CCSD(T) 0.29 (on 12). Between like-charged cases that differ only in the ion or the ligand, the 104 changes were off by 29% of their measured mean size, and 99% of the 83 of 0.2 V or more had the right sign. Within one oxidation state, the 46 changes were off by 18% of their measured mean size, and 100% of the 35 of 0.2 V or more had the right sign. The check of ωB97M-V, whose marks were 0.3 V, 50% and 85%, was missed. For the 5 with this case's charges, the mean error was +0.32, with a standard deviation of 0.23. For the 12 with this ion, the mean error was +0.38, with a standard deviation of 0.18. Too few have this ligand to give an error for those.", "standard potential against the hydrogen electrode, in V": {"ωB97M-V": 0.17, "PBE0-D3(BJ)": -0.06, "r²SCAN-D4": -0.3, "LC-ωPBE-D3(BJ)": 0.18}, "agreement": "The 4 methods differ in sign, and span 0.48, or 282% of ωB97M-V's value. They share the structures and the model of the water, whose errors aren't in that spread.", "in_another_continuum": {"ωB97M-V in C-PCM": 0.07}}], "free_energy's_parts_kJ_per_mol, with H₂ as the reductant": {"ωB97M-V energy in a vacuum": 1388.3, "ωB97M-V SMD solvation": -206.7, "the protons' cited hydration": -1112.5, "B3LYP-D4 nuclear motion, with spin and symmetry": -85.4, "total with no outer waters": -16.4, "ωB97M-V change to the model with outer waters": 9.3, "total with 12 outer waters": -7.1}, "species": [{"species": "[Cu(C₅H₇NO₄)(H₂O)₃]", "spin": "doublet", "spins_tried": ["doublet"], "ωB97M-V_⟨S²⟩": 0.752, "coordination_number": 5, "shape": "square pyramidal", "opposite_each_other": ["H₂O and amine N of C₅H₇NO₄", "H₂O and carboxyl O (like atom 2) of C₅H₇NO₄"], "bonds_to_the_centre": [{"donor": "carboxyl O (like atom 2) of C₅H₇NO₄", "B3LYP-D4_lengths_Å": [1.963], "ωB97M-V_bond_orders": [0.25]}, {"donor": "amine N of C₅H₇NO₄", "B3LYP-D4_lengths_Å": [2.004], "ωB97M-V_bond_orders": [0.26]}, {"donor": "H₂O", "B3LYP-D4_lengths_Å": [2.041, 2.065, 2.221], "ωB97M-V_bond_orders": [0.17, 0.15, 0.08]}], "ωB97M-V_charges_e": {"Cu": 1.39, "C₅H₇NO₄": -1.49, "H₂O, on average": 0.03}, "ωB97M-V_spin_on_the_centre": 0.72, "most_positive_proton": {"on": "O", "ωB97M-V_charge_e": 0.43, "B3LYP-D4_bond_length_Å": 0.971}, "ωB97M-V_levels_eV": {"highest filled": -9.882, "lowest empty": -0.6}, "ωB97M-V_dipole_D": 11.8, "ωB97M-V_SMD_solvation_energy_kJ_per_mol": -177.3, "B3LYP-D4_zero_point_energy_kJ_per_mol": 538.7, "symmetry_number": 1, "searched": {"relaxations by the learned potential": 264, "constitutions ranked by DFT": 32, "forms that DFT began to relax": 9}, "other_forms": [{"form": "[Cu(C₅H₇NO₄)(H₂O)₂]", "spin": "doublet", "shape": "square pyramidal", "donors": {"amine N of C₅H₇NO₄": 1, "carboxyl O (like atom 4) of C₅H₇NO₄": 1, "carboxyl O (like atom 2) of C₅H₇NO₄": 1, "H₂O": 2}, "free_energy_above_it_with_no_outer_waters_kJ_per_mol": {"ωB97M-V": 1.3, "PBE0-D3(BJ)": 3.8, "r²SCAN-D4": 6.1, "LC-ωPBE-D3(BJ)": -0.3}}, {"form": "[Cu(C₅H₇NO₄)(H₂O)]", "spin": "doublet", "shape": "square planar", "donors": {"amine N of C₅H₇NO₄": 1, "carboxyl O (like atom 4) of C₅H₇NO₄": 1, "carboxyl O (like atom 2) of C₅H₇NO₄": 1, "H₂O": 1}, "free_energy_above_it_with_no_outer_waters_kJ_per_mol": {"ωB97M-V": 2.8, "PBE0-D3(BJ)": 1.1, "r²SCAN-D4": 7.5, "LC-ωPBE-D3(BJ)": -6.2}}], "B3LYP-D4_harmonic_wavenumbers_cm⁻¹": "41 60 66 89 97 107 119 138 154 170 175 205 220 242 261 270 282 327 351 360 372 377 419 447 474 477 514 569 594 619 637 676 683 695 797 823 865 882 924 931 974 1027 1041 1088 1117 1167 1201 1257 1312 1345 1350 1371 1396 1412 1427 1445 1526 1574 1577 1593 1612 1654 3042 3061 3090 3099 3114 3177 3311 3475 3548 3760 3783 3786 3835", "B3LYP-D4_atoms_Å": "Cu 0.000 0.000 0.000; N -1.048 1.549 0.720; C -0.105 2.507 1.346; C 0.056 2.280 2.864; C 0.868 1.062 3.321; C 0.289 -0.323 3.029; O 1.104 -1.265 2.800; O -0.970 -0.469 3.025; C 1.243 2.406 0.616; O 1.439 1.333 -0.075; O 2.081 3.307 0.732; H -1.769 1.250 1.382; H -1.526 1.988 -0.072; H -0.482 3.531 1.207; H 0.547 3.179 3.264; H -0.953 2.256 3.305; H 0.969 1.118 4.419; H 1.894 1.099 2.924; O -1.466 -1.305 0.560; O 1.353 -1.554 0.132; O -0.435 -0.157 -2.172; H 0.343 -0.015 -2.736; H 2.233 -1.288 -0.179; H -1.232 -2.228 0.373; H -1.438 -1.210 1.555; H 1.428 -1.620 1.121; H -0.783 -1.021 -2.443", "its_clusters_with_outer_waters": [{"hydrogen_bonds_given_to_the_outer_waters": 6, "hydrogen_bonds_taken_from_them": 8, "ωB97M-V_charge_on_them_e": -0.09, "B3LYP-D4_bonds_to_the_centre_Å": {"carboxyl O (like atom 2) of C₅H₇NO₄": [1.969], "amine N of C₅H₇NO₄": [2.018], "H₂O": [1.99, 2.086, 2.387]}, "ωB97M-V_chemical_potential_less_that_with_no_outer_waters_kJ_per_mol": -24.8}], "the_first_cluster's_B3LYP-D4_atoms_Å": "Cu 0.000 0.000 0.000; N -0.977 1.524 0.893; C 0.004 2.563 1.299; C 0.568 2.353 2.728; C 1.801 1.452 2.886; C 1.662 -0.005 2.469; O 2.685 -0.621 2.056; O 0.513 -0.542 2.543; C 1.146 2.527 0.287; O 1.377 1.387 -0.236; O 1.843 3.533 0.041; H -1.552 1.228 1.683; H -1.596 1.915 0.173; H -0.479 3.549 1.266; H 0.844 3.346 3.108; H -0.256 1.998 3.364; H 2.069 1.432 3.957; H 2.673 1.879 2.369; O -1.435 -1.376 0.095; O 1.530 -1.343 -0.453; O -0.355 0.328 -2.337; H 0.555 0.196 -2.679; H 1.983 -0.932 -1.236; H -1.154 -2.302 0.377; H -2.188 -1.125 0.707; H 2.137 -1.217 0.312; H -0.899 -0.434 -2.640; O 1.413 5.899 1.398; H 1.302 6.574 0.713; H 1.544 5.057 0.900; O 2.408 -0.018 -2.656; H 2.923 -0.414 -3.374; H 2.814 0.869 -2.481; O -2.028 -1.847 -2.577; H -1.986 -1.744 -1.599; H -2.940 -1.625 -2.818; O 2.897 -3.417 2.232; H 2.600 -3.748 1.360; H 2.830 -2.436 2.153; O 0.293 -3.121 3.234; H 1.206 -3.453 3.086; H 0.368 -2.169 2.954; O -3.360 -0.667 1.773; H -2.857 -0.541 2.625; H -3.998 -1.373 1.951; O -1.807 -0.255 3.942; H -1.759 -1.078 4.479; H -0.940 -0.228 3.470; O -1.417 -2.680 5.321; H -2.154 -3.305 5.248; H -0.762 -2.977 4.643; O -1.641 2.703 -1.772; H -2.450 2.767 -2.300; H -1.195 1.883 -2.088; O -0.830 -3.830 0.843; H -0.493 -3.665 1.759; H -0.022 -4.087 0.348; O 3.479 2.480 -2.093; H 3.454 3.115 -2.825; H 2.944 2.893 -1.377; O 1.688 -4.095 -0.301; H 2.030 -4.571 -1.073; H 1.659 -3.145 -0.555"}, {"species": "[Cu(C₅H₇NO₄)(H₂O)]⁻", "spin": "singlet", "coordination_number": 3, "shape": "distorted T-shaped", "opposite_each_other": ["H₂O and amine N of C₅H₇NO₄"], "bonds_to_the_centre": [{"donor": "amine N of C₅H₇NO₄", "B3LYP-D4_lengths_Å": [1.972], "ωB97M-V_bond_orders": [0.23]}, {"donor": "carboxyl O (like atom 2) of C₅H₇NO₄", "B3LYP-D4_lengths_Å": [2.27], "ωB97M-V_bond_orders": [0.07]}, {"donor": "H₂O", "B3LYP-D4_lengths_Å": [1.976], "ωB97M-V_bond_orders": [0.18]}], "ωB97M-V_charges_e": {"Cu": 0.72, "C₅H₇NO₄": -1.73, "H₂O": 0.02}, "most_positive_proton": {"on": "O", "ωB97M-V_charge_e": 0.429, "B3LYP-D4_bond_length_Å": 0.971}, "ωB97M-V_levels_eV": {"highest filled": -8.333, "lowest empty": 0.737}, "ωB97M-V_dipole_D": 9.39, "ωB97M-V_SMD_solvation_energy_kJ_per_mol": -322.5, "B3LYP-D4_zero_point_energy_kJ_per_mol": 404.3, "symmetry_number": 1, "searched": {"relaxations by the learned potential": 264, "constitutions ranked by DFT": 32, "forms that DFT began to relax": 9}, "other_forms": [{"form": "[Cu(C₅H₇NO₄)(H₂O)₂]⁻", "spin": "singlet", "shape": "T-shaped", "donors": {"amine N of C₅H₇NO₄": 1, "H₂O": 2}, "free_energy_above_it_with_no_outer_waters_kJ_per_mol": {"ωB97M-V": 12.2, "PBE0-D3(BJ)": 7.3, "r²SCAN-D4": 6.3, "LC-ωPBE-D3(BJ)": 12.7}}, {"form": "[Cu(C₅H₇NO₄)(H₂O)₃]⁻", "spin": "singlet", "shape": "tetrahedral", "donors": {"amine N of C₅H₇NO₄": 1, "H₂O": 3}, "free_energy_above_it_with_no_outer_waters_kJ_per_mol": {"ωB97M-V": 25.2, "PBE0-D3(BJ)": 22.8, "r²SCAN-D4": 20.3, "LC-ωPBE-D3(BJ)": 30.8}}], "B3LYP-D4_harmonic_wavenumbers_cm⁻¹": "24 67 75 84 93 114 140 175 231 263 269 343 374 387 411 475 503 554 576 609 611 678 694 781 834 871 908 918 945 1013 1041 1076 1115 1168 1196 1254 1312 1342 1352 1377 1408 1419 1420 1444 1546 1586 1590 1592 3033 3055 3067 3094 3107 3165 3477 3542 3791", "B3LYP-D4_atoms_Å": "Cu 0.000 0.000 0.000; N 0.359 -0.325 1.912; C -0.758 0.236 2.708; C -0.591 1.748 2.956; C -0.653 2.671 1.733; C 0.618 2.817 0.885; O 0.459 3.133 -0.343; O 1.740 2.687 1.434; C -2.112 -0.060 2.022; O -2.106 -0.325 0.782; O -3.139 0.012 2.739; H 0.412 -1.335 2.065; H 1.248 0.057 2.243; H -0.789 -0.251 3.695; H -1.392 2.038 3.653; H 0.357 1.906 3.493; H -1.496 2.416 1.073; H -0.860 3.696 2.090; O 0.070 0.917 -1.749; H 0.832 0.683 -2.303; H 0.245 1.843 -1.412", "forms_compared_with_outer_waters": {"about": "Each is from its own search, and as DFT left it. Their free energies are by ωB97M-V and the learned potential's vibrations, and are unsure by about 10 kJ/mol. ", "forms": [{"form": "[Cu(C₅H₇NO₄)(H₂O)]⁻", "spin": "singlet", "shape": "T-shaped", "donors": {"amine N of C₅H₇NO₄": 1, "carboxyl O (like atom 2) of C₅H₇NO₄": 1, "H₂O": 1}, "free_energy_kJ_per_mol": 0}, {"form": "[Cu(C₅H₇NO₄)(H₂O)₂]⁻", "spin": "singlet", "shape": "T-shaped", "donors": {"amine N of C₅H₇NO₄": 1, "H₂O": 2}, "free_energy_kJ_per_mol": 11}, {"form": "[Cu(C₅H₇NO₄)(H₂O)₃]⁻", "spin": "singlet", "shape": "tetrahedral", "donors": {"amine N of C₅H₇NO₄": 1, "H₂O": 3}, "free_energy_kJ_per_mol": 13}]}, "its_clusters_with_outer_waters": [{"hydrogen_bonds_given_to_the_outer_waters": 3, "hydrogen_bonds_taken_from_them": 9, "ωB97M-V_charge_on_them_e": -0.41, "B3LYP-D4_bonds_to_the_centre_Å": {"amine N of C₅H₇NO₄": [1.948], "carboxyl O (like atom 2) of C₅H₇NO₄": [2.497], "H₂O": [1.938]}, "ωB97M-V_chemical_potential_less_that_with_no_outer_waters_kJ_per_mol": -40.6}], "the_first_cluster's_B3LYP-D4_atoms_Å": "Cu 0.000 0.000 0.000; N -0.238 -0.011 1.933; C -1.426 0.694 2.458; C -1.211 2.222 2.584; C -1.519 3.096 1.362; C -0.601 3.018 0.149; O -1.121 3.207 -0.991; O 0.640 2.833 0.323; C -2.653 0.399 1.588; O -2.467 0.064 0.383; O -3.790 0.556 2.109; H -0.312 -1.010 2.163; H 0.602 0.342 2.398; H -1.647 0.316 3.468; H -1.868 2.568 3.395; H -0.181 2.393 2.931; H -2.555 2.951 1.024; H -1.458 4.150 1.687; O 0.619 -0.174 -1.828; H 1.615 -0.175 -1.821; H 0.359 0.639 -2.370; O -5.148 -2.730 -0.533; H -4.166 -2.725 -0.517; H -5.400 -1.853 -0.164; O -0.711 -3.077 1.821; H -1.224 -2.960 0.988; H 0.138 -3.448 1.539; O -0.172 1.932 -3.180; H -0.987 1.515 -3.547; H -0.489 2.472 -2.410; O -2.328 -2.535 -0.394; H -1.935 -2.462 -1.293; H -2.404 -1.596 -0.103; O -2.487 0.511 -3.820; H -2.902 0.902 -3.012; H -2.146 -0.363 -3.535; O -4.199 1.368 4.688; H -4.028 1.058 3.765; H -4.915 0.801 5.010; O -3.430 1.754 -1.540; H -2.688 2.382 -1.375; H -3.266 1.064 -0.858; O 3.258 0.218 -1.597; H 3.832 0.030 -2.354; H 3.073 1.193 -1.642; O 2.413 2.807 -1.708; H 1.884 2.764 -2.521; H 1.730 2.837 -0.982; O -1.243 -1.903 -2.879; H -0.927 -2.548 -3.530; H -0.443 -1.413 -2.576; O 2.428 1.764 2.095; H 1.733 2.157 1.516; H 2.970 1.234 1.492; O -5.854 -0.212 0.507; H -6.628 -0.266 1.086; H -5.112 0.088 1.095"}], "run_times": ["a search by a learned potential (OrbMol-v2, with a cheap continuum), with single points and forces by B3LYP-D4 in C-PCM water in PySCF, 2 runs (27 to 33 atoms): 796 to 1,298 s each on 16 vCPUs (AMD EPYC).", "relaxation of the likeliest forms by B3LYP-D4 in C-PCM water, in PySCF (30 atoms): 1,609 s on 16 vCPUs (AMD EPYC).", "a search by a learned potential (OrbMol-v2, with a cheap continuum), with single points by B3LYP-D4 in C-PCM water in PySCF (3 atoms): 18 s on 8 vCPUs (AMD EPYC).", "relaxation of the likeliest forms by B3LYP-D4 in C-PCM water, in PySCF (3 atoms): 17 s on 4 vCPUs (AMD EPYC).", "vibrations by B3LYP-D4 in C-PCM water, in PySCF, 2 runs (2 to 3 atoms): 5 to 7 s each on 4 vCPUs (AMD EPYC).", "def2-TZVPD single points in PySCF, in four functionals in SMD water, and in ωB97M-V also in C-PCM and a vacuum, 7 runs (2 to 24 atoms): 5 to 2,012 s each on 4 vCPUs (AMD EPYC).", "def2-TZVPD single points in PySCF, in four functionals in SMD water, and in ωB97M-V also in C-PCM and a vacuum, 3 runs (27 atoms): 717 to 1,237 s each on 8 vCPUs (AMD EPYC, Intel Xeon).", "vibrations by B3LYP-D4 in C-PCM water, in PySCF, 6 runs (21 to 27 atoms): 587 to 1,393 s each on 16 vCPUs (AMD EPYC).", "a search for forms with more bound waters by a learned potential (OrbMol-v2, with a cheap continuum), with single points by B3LYP-D4 in C-PCM water in PySCF, 2 runs (27 to 30 atoms): 84 to 131 s each on 8 vCPUs (Intel Xeon).", "a search of outer waters by a learned potential (OrbMol-v2, with a cheap continuum), 5 runs (57 to 63 atoms): 1,076 to 1,531 s each on 32 vCPUs (AMD EPYC).", "relaxation with outer waters by B3LYP-D4 in C-PCM water, in PySCF, 3 runs (63 atoms): 905 to 1,484 s each on 32 vCPUs (AMD EPYC, Intel Xeon).", "vibrations with outer waters by B3LYP-D4 in C-PCM water, in PySCF, 8 runs (57 to 63 atoms): 1,870 to 4,338 s each on 32 vCPUs (AMD EPYC, Intel Xeon).", "def2-TZVPD single points in PySCF, in three functionals in SMD water, 5 runs (57 to 63 atoms): 1,055 to 3,594 s each on 32 vCPUs (AMD EPYC, Intel Xeon).", "relaxation of the likeliest forms by B3LYP-D4 in C-PCM water, in PySCF (27 atoms): 1,039 s on 8 vCPUs (Intel Xeon).", "relaxation with outer waters by B3LYP-D4 in C-PCM water, in PySCF, 2 runs (57 to 60 atoms): 966 to 1,173 s each on 16 vCPUs (AMD EPYC, Intel Xeon).", "relaxation by B3LYP-D4 in C-PCM water, in PySCF (2 atoms): 17 s on 4 vCPUs (AMD EPYC)."]}